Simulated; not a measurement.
{"formula": "Ca4Pt3Ge", "space_group": "Pmm2", "property": "relaxed structure and formation energy", "method": {"name": "r²SCAN", "program": "our DFT code", "known_error": "On alloys and other crystals with few anions or none in our tests, it missed measured formation enthalpies by 0.05 eV per atom and volumes by 1.5% on average. Its competing phases and elements may have used any of our builds. Put on one zero, their energies agreed within 0.13 meV per atom in nine of ten, but about one magnetic run in fifty ended in another state."}, "notes": ["A learned potential took the relaxation's first steps, and DFT finished it. No distortion of lower symmetry was looked for, except any that an order of spins or orbitals brings, so the crystal may be unstable against one.", "The values with spin–orbit coupling rest on a further run, with no atom moved. All the others leave it out. In our tests on six compounds, our DFT code and VASP differed by 0.01 eV per atom on average in the coupling's effect on the formation energy.", "The hull is built from a list of measured and predicted phases of these elements, in the same method. Most of those were relaxed by a learned potential and then loosely by DFT, which in a few left the potential's cell as it was.", "In our tests the cohesive energies of 22 transition metals missed by 0.4 eV per atom on average, and a compound carries its elements' errors in proportion.", "The states at the Fermi level are averaged over about 0.1 eV.", "A label such as Ca1 counts that element's sites, in the structure's order.", "The formation energy is relative to fcc Ca, fcc Pt and diamond Ge.", "Our list of phases has no other structure of this formula, so none was compared."], "values": {"formation_energy_eV_per_atom": -0.901, "energy_above_hull_meV_per_atom": 74, "cohesive_energy_eV_per_atom": 4.56, "band_gap_eV": 0.0, "states_at_fermi_level_per_eV_per_atom": 0.47, "unenhanced_sommerfeld_coefficient_mJ_per_K2_per_mol_of_atoms": 1.11, "density_g_per_cm3": 7.12, "volume_Å3_per_atom": 23.84, "magnetic_order": "none", "formation_energy_with_spin_orbit_eV_per_atom": -0.863, "band_gap_with_spin_orbit_eV": 0.0, "states_at_fermi_level_with_spin_orbit_per_eV_per_atom": 0.48, "dimensions_of_bonding": 3, "is_polar": true, "nearest_neighbours_Å": {"Pt–Ge": 2.47, "Pt–Pt": 2.74, "Ca–Pt": 2.87}, "neighbours": {"Ca1": "3 Pt (1 at 2.91 and 2 at 2.94 Å), 4 Ge at 3.16 Å and 6 Ca (4 at 3.80 and 2 at 3.86 Å)", "Ca2": "5 Pt (1 at 2.87 and 4 at 3.19 Å), 2 Ge at 3.00 Å and 4 Ca at 3.73 Å", "Ca3": "7 Pt (6 at 3.07 and 1 at 3.28 Å) and 6 Ca (2 at 3.62 and 4 at 3.73 Å)", "Ca4": "6 Pt (2 at 3.03 and 4 at 3.06 Å), 1 Ge at 3.32 Å and 6 Ca (2 at 3.62 and 4 at 3.80 Å)", "Pt1 and Pt2": "2 Pt at 2.74 Å and 7 Ca at 2.87 to 3.07 Å", "Pt3": "2 Ge at 2.47 Å (126° apart) and 7 Ca (2 at 2.94, 4 at 3.19 and 1 at 3.28 Å)", "Ge": "2 Pt at 2.47 Å (126° apart) and 7 Ca (2 at 3.00, 4 at 3.16 and 1 at 3.32 Å)"}, "lowest_mixture_of_other_formulas": [{"formula": "Ca10Pt7Ge3", "space_group": "P6_3/mcm", "share_of_atoms": 0.833, "formation_energy_eV_per_atom": -0.977}, {"formula": "CaPt", "space_group": "P6_3/mmc", "share_of_atoms": 0.167, "formation_energy_eV_per_atom": -0.971, "structure_is_by_analogy": true}], "energy_above_that_mixture_meV_per_atom": 74}, "structure": {"cell": {"a": 4.098, "b": 4.391, "c": 10.598}, "sites": [["Ca", "1a", 0, 0, 0], ["Ca", "1b", 0, 0.5, 0.2998], ["Ca", "1c", 0.5, 0, 0.509], ["Ca", "1d", 0.5, 0.5, 0.7805], ["Pt", "1a", 0, 0, 0.7252], ["Pt", "1b", 0, 0.5, 0.5705], ["Pt", "1c", 0.5, 0, 0.1994], ["Ge", "1d", 0.5, 0.5, 0.0934]], "relaxed_in": "r²SCAN", "before_relaxation": {"source": "a calculated one from the Alexandria database", "space_group": "Pmm2", "cell": {"a": 4.099, "b": 4.409, "c": 10.73}, "sites": [["Ca", "1a", 0, 0, 0], ["Ca", "1b", 0, 0.5, 0.3012], ["Ca", "1c", 0.5, 0, 0.5108], ["Ca", "1d", 0.5, 0.5, 0.7815], ["Pt", "1a", 0, 0, 0.7277], ["Pt", "1b", 0, 0.5, 0.5702], ["Pt", "1c", 0.5, 0, 0.2017], ["Ge", "1d", 0.5, 0.5, 0.0925]]}}, "notes_on_the_results": {"notes": ["No lower state came from starting with parallel spins."]}, "run_times": {"relaxation_and_ground_state": ["The learned potential PET-MAD, first guess at the structure, which DFT may not use (8 atoms): 16 s on 4 vCPUs (Intel Xeon).", "Our DFT code, r²SCAN single point, 5 runs (8 atoms): from 14 s (160 k-points, light settings) to 33 s (432 k-points) on 4 vCPUs (AMD EPYC), summing to 2.1 min.", "Our DFT code, r²SCAN relaxation (8 atoms, 210 k-points, 5 steps): 24 s on 16 vCPUs (Intel Xeon).", "Our DFT code, r²SCAN single point with band energies (8 atoms, 240 k-points, bands at 225 k-points): 10 s on 16 vCPUs (AMD EPYC).", "Our DFT code, r²SCAN single point with density of states (8 atoms, 147 k-points, 1,176-point k-mesh for the density of states): 7 s on 16 vCPUs (AMD EPYC).", "Our DFT code, r²SCAN+SOC single point with density of states (8 atoms, 147 k-points, 1,176-point k-mesh for the density of states): 37 s on 16 vCPUs (AMD EPYC).", "Together these used 30 vCPU-minutes."]}}